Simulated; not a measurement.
{"formula": "Ru2HfSn", "space_group": "Fm-3m", "property": "relaxed structure and ground state", "method": {"name": "B3LYP", "program": "dft", "in_general": "The crystal is relaxed with density functional theory in a plane-wave PAW code, using B3LYP, a hybrid functional that was fitted to molecules, with a fifth of exact exchange, with spin. DFT starts from a learned potential's guess (PET-MAD or PET-OMat) where that lies near the starting structure, and from the starting structure too where the guess goes far. A few collinear magnetic orders are tried wherever a moment survives, and the relaxation keeps the starting symmetry unless such an order lowers it. All this is at 0 K, for perfectly ordered crystals, without zero-point energy, spin–orbit coupling, a Hubbard U or long-range dispersion forces. Here r²SCAN relaxes each crystal first and searches its magnetic orders. B3LYP then relaxes it again on a coarser k-mesh, and its energy is corrected to the usual mesh by the change that r²SCAN shows between the two. In HSE06, where we tested it, that leaves an error of about 2 meV per atom in an insulator, and up to 20 in a metal. Where both functionals give a crystal no moments and a gap of over 0.15 eV, and r²SCAN shows that the coarser mesh displaces its structure, that is corrected in the same way."}, "structure": {"cell": {"a": 6.466}, "sites": [["Ru", "8c", 0.25, 0.25, 0.25], ["Hf", "4a", 0, 0, 0], ["Sn", "4b", 0.5, 0.5, 0.5]], "relaxed_in": "B3LYP", "starting_structure": "a calculated one from the Materials Project", "before_relaxation": {"space_group": "Fm-3m", "cell": {"a": 6.402}, "sites": [["Ru", "8c", 0.25, 0.25, 0.25], ["Hf", "4a", 0, 0, 0], ["Sn", "4b", 0.5, 0.5, 0.5]]}}, "values": {"volume_Å3_per_atom": 16.9, "density_g_per_cm3": 12.27, "formation_energy_eV_per_atom": -0.762, "band_gap_eV": 0.56, "least_direct_gap_eV": 0.56, "magnetic_order": "none"}, "notes_on_the_results": {"notes": ["Relaxed Ru₂HfSn: space group Fm-3m, 4 atoms in the primitive cell, 16.90 Å³ per atom, 12.27 g/cm³", "Neighbours: Ru has 4 Hf at 2.80 Å, 4 Sn at 2.80 Å and 6 Ru at 3.23 Å. Hf has 8 Ru at 2.80 Å and 6 Sn at 3.23 Å. Sn has 8 Ru at 2.80 Å and 6 Hf at 3.23 Å.", "Formation energy: −0.762 eV per atom, from hcp Ru (space group P6_3/mmc), hcp Hf (space group P6_3/mmc) and grey Sn (space group Fd-3m).", "Magnetism: no moments. No lower state with moments came from a search in r²SCAN, or from a start with high spins in B3LYP.", "r²SCAN had relaxed the crystal to 16.41 Å³ per atom.", "Band gap (B3LYP): 0.56 eV, direct, at Γ. The conduction bands are as low at a point near k = (0.11, 0, 0), to within 0.01 eV. Here k is in the reciprocal axes of the conventional cell. On this structure r²SCAN has no gap."]}, "run_times": {"this_calculation": ["The learned potential PET-MAD, first guess at the structure, which DFT may not use (4 atoms): 13 s on 4 vCPUs (AMD EPYC).", "r²SCAN single point, 6 runs (4 atoms): from 3 s (7×7×7 k-mesh) to 7 s (8×8×8 k-mesh, spin-polarised, light settings) on 4 vCPUs, summing to 31 s.", "r²SCAN relaxation, 2 runs (4 atoms): 7 s (15×15×15 k-mesh, 2 steps) and 14 s (8×8×8 k-mesh, 5 steps) on 4 vCPUs (AMD EPYC).", "B3LYP single point, 3 runs (4 atoms): from 9 s (6×6×6 k-mesh) to 66 s (7×7×7 k-mesh) on 16 vCPUs (Intel Xeon), summing to 1.7 min.", "B3LYP single point (4 atoms, 7×7×7 k-mesh, spin-polarised): 65 s on 16 vCPUs (AMD EPYC).", "B3LYP relaxation (4 atoms, 7×7×7 k-mesh, 4 steps): 30 s on 16 vCPUs (AMD EPYC).", "r²SCAN single point with band energies, 3 runs (4 atoms, 9×9×9 k-mesh): from 3 s (bands at 5 k-points) to 13 s (bands at 332 k-points) on 4 vCPUs, summing to 23 s.", "B3LYP single point with band energies (4 atoms, 6×6×6 k-mesh, bands at 2 k-points): 13 s on 16 vCPUs (AMD EPYC).", "Together these used 62 vCPU-minutes."]}}